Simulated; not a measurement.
{"film": "amorphous In–Ga–Zn oxide (In:Ga:Zn = 1:1:2)", "defect": "one added H", "method": "Plane-wave PAW DFT in VASP 6.6.1, with the potentials In_d, Ga_d_GW, Zn, O and H, at 450 eV, in a periodic amorphous cell of about 72 metal atoms, made self-consistent at the one k-point (¼, ¼, ¼). Each run begins with a rough one in PBEsol, which in a charged cell gives a BRMIX warning, as it starts from neutral atoms. Every run is a single point at a structure that r²SCAN relaxed in our DFT code, in a cell that a learned potential had quenched. A defect's structure is a minimum from a search about one site. It needn't be the lowest there, nor its charge the stable one. The cell has one defect for about 100 O, and a uniform background cancels any charge. Its O are matched to the perfect film's by the least movement, which also names any vacant site, and a distance from the defect is from the nearest of that site and its H. r²SCAN and LAK are meta-GGAs, and HSE06 is a screened hybrid. A shift is a core electron's binding energy, as XPS sees it, less its element's mean in the perfect cell. An initial-state shift has no hole, and is that of the depth of r²SCAN's 1s level, for the metals too. A shift with the hole comes from the cost in total energy of taking an electron from one atom's O 1s, In 3d, Ga 2p or Zn 2p shell and out of the cell, while the valence electrons relax, without spin, and the atoms and the other core electrons are held. That cost less the 1s level's depth is set against its mean over eight O, or two atoms of that metal, drawn at random from the perfect cell, and the difference is added to the initial-state shift. A defect's cell is aligned with the perfect one on the levels of the half of the atoms that lie furthest from the defect. The atoms described are any hydroxyl's O, the nearest metal to any H on metal and, where electrons are trapped, the nearby metal or pair of metals whose spheres gain most s electrons in r²SCAN. Beside an H, those must also match the metals that hold the electrons in our DFT code. If that leaves no O or no metal, the most changed one is added, which is that within 4 Å whose 1s level the defect moves most, up or down. In, Ga and Zn count as bonded to O within 2.65, 2.35 and 2.5 Å, and to H within 2.45, 2.2 and 2.25, and H to O within 1.3.", "film's_making": "The film is modelled by 8 cubic, periodic and stoichiometric cells of 162 atoms, with no surface and no hydrogen of their own. A learned potential cooled each from a melt, at 30 K/ps from 1,900 to 700 K, at no pressure. Most compositions were cooled more slowly, but those like this one then tend to crystallise. r²SCAN relaxed the cells to zero pressure, though a cube keeps a shear stress of about 1 GPa, and aged them: it put a vacancy (neutral, and +2) or a proton at each O, or a hydride beside each metal atom, relaxed, undid that and relaxed again, and kept any form that was over 0.04 eV lower with no O–O or metal–metal bond. A wider search can still find lower ones. A sputtered or ALD film isn't made so, and its structure may differ.", "known_errors": "An initial-state shift can have the wrong sign beside a defect: in our first 450 or so defects, r²SCAN's hole added 0.4 to 1.0 eV at a hydroxyl, and took 0.3 to 1.0 eV from a metal with trapped electrons, 0.2 ± 0.1 from a hydride's metal and 0.1 ± 0.2 from an O beside a vacancy. Beside a charged defect that was alone, with no free carriers, the shifts would be roughly 0.2 eV higher for each positive charge and lower for each negative one, which can be 100% of them, and that isn't added. The few drawn atoms leave the zero of the shifts with a hole unsure by about 0.04 eV, or 8% of a shift of 0.5 eV. In five defects' cells, a cutoff of 600 eV or four k-points moved r²SCAN's shifts by at most 0.01 eV, or 2% of their mean size. Between gases, such shifts were within about 5% of those of PySCF with all electrons, though each metal had only two or three gases. No larger cell was tried, and no second code has repeated a film.", "lab_check": "Against hydroxyls' measured O 1s shifts in eight crystalline hydroxides and oxyhydroxides, r²SCAN's were 14% (0.16 eV) off on average, mostly too small, which passes our bar of 25%. LAK's and HSE06's were 12% off. In amorphous InGaZnO₄, ZnGa₂O₄ and ZnAl₂O₄, seven separations of O 1s from a metal's line, less the same in that metal's own oxide, were 92% (0.23 eV) off in r²SCAN, which misses that bar, though the sources themselves scatter by 0.1 to 0.3 eV. The shifts of metal–metal bonds in GaSe and InSe had the right sign and were 33% too small, but are too few for a test. No shift at a vacancy or a hydride was checked.", "series": "XPS shifts: added H atoms in amorphous In–Ga–Zn oxide (In:Ga:Zn = 1:1:2)", "cell": {"name": "cell 7, site 139", "atoms_with_no_defect": "In18 Ga18 Zn36 O90", "side_Å": 12.91, "film's_density_g/cm³": 5.67}, "charge": "+1", "hydrogen_is": "a hydroxyl", "atoms_within_4_Å_of_the_defect_or_described_below,_by_their_numbers_in_this_cell,_xyz_in_Å": "H 162: 0.00 0.00 0.00; O 98: -0.65 -0.64 0.37; O 145: 1.40 0.85 -1.25; Ga 34: -2.20 -0.61 -0.78; Zn 60: -1.31 0.08 2.18; O 139: -1.67 0.82 -1.79; Ga 22: 2.36 -0.71 -1.11; Zn 54: 0.07 0.85 -2.70; In 12: -0.34 -2.85 -0.22; O 91: 1.35 -2.28 -1.22; Zn 69: -1.89 2.38 -0.48; O 119: -2.33 1.58 1.28; O 127: 0.30 0.65 3.07; O 110: -1.92 -2.11 -1.81; O 77: 3.53 -0.62 0.26; Zn 44: 2.60 2.36 -1.24; O 126: -0.48 3.58 -0.94; O 147: -2.25 -2.90 0.72; O 94: 0.18 -0.80 -3.78; O 95: -3.89 -0.28 -0.18; O 128: 0.74 3.36 1.89; Zn 57: 1.70 2.04 2.93; O 75: -1.41 -1.47 3.42", "atoms": [{"line": "O 1s of atom 98", "is": "a hydroxyl's O", "neighbours_(and_how_many_O_each_metal_has)": "Ga at 1.93 Å (4 O), Zn at 2.06 Å (4 O), In at 2.31 Å (6 O); H at 0.982 Å", "from_the_defect_Å": 0.98, "in_the_perfect_film": "Ga at 1.82 Å (4 O), Zn at 1.90 Å (4 O), In at 2.10 Å (6 O)", "moved_from_there_Å": 0.18, "initial-state_shift_in_r²SCAN_eV": 1.64, "of_which_the_change_from_the_perfect_film_eV": 2.03, "shift_with_the_hole_eV": {"r²SCAN": 2.36, "LAK": 2.5, "HSE06": 2.42}}, {"line": "Ga 2p of atom 34", "is": "the most changed metal within 4 Å", "neighbours": "O at 1.83, 1.83, 1.83 and 1.93 Å; nearest metal Ga at 2.90 Å", "from_the_defect_Å": 2.41, "in_the_perfect_film": "O at 1.82, 1.83, 1.85 and 1.86 Å; nearest metal In at 2.91 Å", "moved_from_there_Å": 0.08, "initial-state_shift_in_r²SCAN_eV": 0.54, "of_which_the_change_from_the_perfect_film_eV": 0.7, "shift_with_the_hole_eV": {"r²SCAN": 0.54, "LAK": 0.58, "HSE06": 0.55}}], "other_atoms_within_4_Å": {"columns": "the atom (and its neighbours), its distance from the defect in Å, its initial-state shift in r²SCAN, and the change in that from the perfect film, in eV", "rows": ["O 145 (GaZn2) 2.07 0.38 0.45", "Zn 60 (4 O) 2.54 0.35 0.58", "O 139 (GaZn3) 2.58 0.30 0.17", "Ga 22 (4 O) 2.70 0.04 0.17", "Zn 54 (4 O) 2.83 0.08 0.24", "In 12 (6 O) 2.88 0.09 0.47", "O 91 (In2Ga) 2.92 0.36 0.24", "Zn 69 (4 O) 3.08 0.23 0.13", "O 119 (InGaZn2) 3.09 0.75 0.27", "O 127 (Zn4) 3.15 -0.38 0.06", "O 110 (In2GaZn) 3.38 0.38 0.32", "O 77 (InGaZn) 3.59 0.26 0.07", "Zn 44 (4 O) 3.72 0.14 0.19", "O 126 (GaZn2) 3.73 -0.37 0.10", "O 147 (In3, was In4) 3.74 -0.44 0.28", "O 94 (In2Zn2) 3.87 0.17 0.09", "O 95 (InGa2) 3.90 0.47 0.22", "O 128 (GaZn2) 3.93 -0.18 0.05", "Zn 57 (4 O) 3.95 -0.09 0.01", "O 75 (In2Zn2) 3.98 -0.02 0.16"]}, "initial-state_shifts_in_r²SCAN_of_the_cell's_89_O_other_than_a_hydroxyl's": {"mean_change_from_the_perfect_film_of_the_13_within_4_Å_eV": 0.19, "greatest_eV": {"here": 0.88, "at_the_same_sites_in_the_perfect_film": 0.89}, "number_over_+0.8_eV": {"here": 2, "at_the_same_sites_in_the_perfect_film": 2}}, "rough_addition_to_the_shifts_beside_the_defect_if_it_were_alone,_with_no_background_or_free_carriers,_as_a_point_charge_in_the_film's_calculated_static_permittivity_eV": 0.23, "mean_seconds_for_one_hole_on_16_vCPUs,_with_the_last_two_starting_from_r²SCAN's_orbitals": {"the start in PBEsol": 274, "r²SCAN": 435, "LAK": 502, "HSE06": 2453}, "run_times": ["r²SCAN ground state, with core levels and field gradients, in VASP, 2 runs (162 to 163 atoms): 539 to 710 s each on 16 vCPUs (AMD EPYC, Intel Xeon).", "single points with a core hole in r²SCAN, then LAK, then HSE06, in VASP, 2 runs (163 atoms): 2,965 to 4,368 s each on 16 vCPUs (AMD EPYC).", "LAK ground state, with core levels and field gradients, in VASP (163 atoms): 825 s on 16 vCPUs (AMD EPYC).", "HSE06 ground state, with core levels and field gradients, in VASP (163 atoms): 3,416 s on 16 vCPUs (Intel Xeon)."]}